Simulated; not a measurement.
{"series": "Wet etching of GeH(SiH₃)₂–H, with 3 further water molecules", "what_changes": "the etchant", "about": "These values are gathered from the members' own records, and the series may have further members that aren't given here. A pair of members is compared in the methods that have both. The methods disagree on it if two put it in opposite orders, each by more than any stated margin, and it's otherwise too close to tell if one is within that margin. Signs are counted likewise. A percentage is null where the mean size is within the margin. Agreement between methods doesn't show that they're right.", "quantities": [{"quantity": "the free-energy barrier at 25 °C, in kJ/mol, as the largest rise from the separate reactants, their complex or an intermediate", "methods_and_checks": ["Each cluster is a free molecule, whose name gives the bond that breaks after a dash, or as atoms 1 and 2 of its SMILES, and one step's rate isn't a film's etch rate. The functionals' values are def2-TZVPD single points by PySCF 2.15.1, in SMD water unless another continuum is named, on B3LYP-D4's structures, which a learned potential proposed, and with B3LYP-D4's vibrations. Any CCSD(T) is Psi4 1.11's DLPNO, with MP2's correction to the basis limit and ωB97M-V's solvation. The separate reactants are the cluster alone, and the etchant with its waters, each at 1 mol/L but for water, which is pure. Every method's barrier is along the path whose top is the lowest found by ωB97M-V, though it may start from a minimum beside that path, and every method's highest free energy is on that same path, which needn't be the lowest by the other methods. These calculations missed their check against measurements. ωB97M-V's barriers are 13 kJ/mol (17%) off on average for molecules in water, and order 49 of 53 clearly different pairs rightly, but its differences are about as far off as the measured ones are large. Against films' etch rates it's 27 kJ/mol (30%) off for Si, Ge and their compounds, and 44 (54%) too low for metals' oxides. It orders only 24 of 35 clear pairs of films rightly, and wrongly makes nitride faster than silica in dilute HF, and Ge slower than Si in H₂O₂.", {"for": ["OH⁻", "H₃O⁺ (hydrolysis)", "water, helped by H₃PO₄", "water, helped by NH₃", "OH⁻ with N(CH₃)₄⁺"], "about": "Water's own path also runs in such a bath, so a barrier above water's doesn't mean that this etchant slows the step."}, {"for": ["HF with H₃O⁺", "F⁻ with NH₄⁺", "HF₂⁻ with NH₄⁺", "OH⁻ with N(CH₃)₄⁺", "H₂O₂ with HF, as an oxidant", "H₂O₂ with F⁻, as an oxidant", "H₂O₂ with NH₃, as an oxidant", "H₂O₂ with HCl, as an oxidant", "peracetic acid with HF, as an oxidant", "H₂SO₅, as an oxidant"], "about": "The etchant's parts start together, and the cost of bringing them together from a dilute bath is left out."}, {"for": ["H₂O₂, as an oxidant", "HO₂⁻, as an oxidant", "peracetic acid, as an oxidant", "H₂O₂ with HF, as an oxidant", "H₂O₂ with F⁻, as an oxidant", "H₂O₂ with NH₃, as an oxidant", "H₂O₂ with HCl, as an oxidant", "peracetic acid with HF, as an oxidant", "H₂SO₅, as an oxidant"], "about": "In our oxidations by peroxides, ωB97M-V is on average 14 kJ/mol (about 12% of the barrier) above CCSD(T) at 100 highest saddles whose O–O is over 1.7 Å, by up to 49, but on average level with it at 292 shorter ones. So a barrier with a long O–O is probably too high, and its choice between two mechanisms with unlike O–O lengths is unreliable."}, {"for": ["H₂O₂, as an oxidant", "HO₂⁻, as an oxidant", "peracetic acid, as an oxidant", "H₂O₂ with HF, as an oxidant", "H₂O₂ with F⁻, as an oxidant", "H₂O₂ with NH₃, as an oxidant", "H₂O₂ with HCl, as an oxidant", "peracetic acid with HF, as an oxidant", "H₂SO₅, as an oxidant", "ClO⁻, as an oxidant"], "about": "The products' complex is the lowest oxidised form that was found, which may lie further steps beyond the last saddle."}, {"for": ["ClO⁻, as an oxidant"], "about": "The search sought only the transfer of the oxidant's O, and not of its Cl, which may be much faster."}], "members": [{"member": "water", "note": "Direct.", "ωB97M-V": 188.1, "PBE0-D3(BJ)": 177.1, "r²SCAN-D4": 167.7, "LC-ωPBE-D3(BJ)": 189.1, "CCSD(T)": 210.4, "ωB97M-V in C-PCM": 200.5}, {"member": "OH⁻", "note": "Direct.", "ωB97M-V": 125.5, "PBE0-D3(BJ)": 119.6, "r²SCAN-D4": 113.2, "LC-ωPBE-D3(BJ)": 129.9, "CCSD(T)": 139.5, "ωB97M-V in C-PCM": 128.1}, {"member": "H₃O⁺ (hydrolysis)", "note": "Direct.", "ωB97M-V": 148.3, "PBE0-D3(BJ)": 145.6, "r²SCAN-D4": 137.9, "LC-ωPBE-D3(BJ)": 154.3, "ωB97M-V in C-PCM": 148.9}, {"member": "HF", "note": "Direct.", "ωB97M-V": 147.0, "PBE0-D3(BJ)": 143.6, "r²SCAN-D4": 130.9, "LC-ωPBE-D3(BJ)": 150.5, "CCSD(T)": 167.7, "ωB97M-V in C-PCM": 155.6}, {"member": "HF₂⁻", "note": "Direct.", "ωB97M-V": 144.1, "PBE0-D3(BJ)": 143.1, "r²SCAN-D4": 129.1, "LC-ωPBE-D3(BJ)": 152.3, "CCSD(T)": 166.1, "ωB97M-V in C-PCM": 143.9}, {"member": "HF with H₃O⁺", "note": "Direct. Its zero leaves out the coming together of HF and H₃O⁺ from a dilute bath, whose free energy is +21 kJ/mol by ωB97M-V at 1 mol/L, from three waters round each.", "ωB97M-V": 137.8, "PBE0-D3(BJ)": 134.9, "r²SCAN-D4": 125.5, "LC-ωPBE-D3(BJ)": 142.2, "ωB97M-V in C-PCM": 143.9}, {"member": "F⁻ with NH₄⁺", "note": "Direct. Its zero leaves out the coming together of F⁻ and NH₄⁺ from a dilute bath, whose free energy is −6 kJ/mol by ωB97M-V at 1 mol/L, from three waters round each.", "ωB97M-V": 158.9, "PBE0-D3(BJ)": 152.2, "r²SCAN-D4": 142.8, "LC-ωPBE-D3(BJ)": 167.9, "ωB97M-V in C-PCM": 156.1}, {"member": "HF₂⁻ with NH₄⁺", "note": "Direct. Its zero leaves out the coming together of HF₂⁻ and NH₄⁺ from a dilute bath, whose free energy is +11 kJ/mol by ωB97M-V at 1 mol/L, from three waters round each.", "ωB97M-V": 132.9, "PBE0-D3(BJ)": 132.1, "r²SCAN-D4": 119.6, "LC-ωPBE-D3(BJ)": 138.7, "ωB97M-V in C-PCM": 139.8}, {"member": "water, helped by H₃PO₄", "note": "Direct.", "ωB97M-V": 149.7, "PBE0-D3(BJ)": 146.4, "r²SCAN-D4": 139.3, "LC-ωPBE-D3(BJ)": 151.8, "ωB97M-V in C-PCM": 152.5}, {"member": "water, helped by NH₃", "note": "Direct.", "ωB97M-V": 146.5, "PBE0-D3(BJ)": 135.3, "r²SCAN-D4": 127.0, "LC-ωPBE-D3(BJ)": 144.9, "ωB97M-V in C-PCM": 150.6}, {"member": "OH⁻ with N(CH₃)₄⁺", "note": "Direct. Its zero leaves out the coming together of C₄H₁₂N⁺ and OH⁻ from a dilute bath, whose free energy is +6 kJ/mol by ωB97M-V at 1 mol/L, from three waters round each. Its record lists a doubt.", "ωB97M-V": 124.4, "PBE0-D3(BJ)": 130.6, "LC-ωPBE-D3(BJ)": 130.9, "ωB97M-V in C-PCM": 128.0}, {"member": "NH₂O⁻", "note": "Direct.", "ωB97M-V": 130.5, "PBE0-D3(BJ)": 130.3, "r²SCAN-D4": 119.2, "LC-ωPBE-D3(BJ)": 137.6, "ωB97M-V in C-PCM": 129.2}, {"member": "H₂O₂, as an oxidant", "note": "Oxidation in one step. Its record lists a doubt.", "ωB97M-V": 163.7, "PBE0-D3(BJ)": 126.6, "r²SCAN-D4": 87.8, "LC-ωPBE-D3(BJ)": 185.9, "ωB97M-V in C-PCM": 169.5}, {"member": "HO₂⁻, as an oxidant", "note": "Oxidation in one step.", "ωB97M-V": 144.7, "PBE0-D3(BJ)": 121.4, "r²SCAN-D4": 90.5, "LC-ωPBE-D3(BJ)": 169.1, "ωB97M-V in C-PCM": 154.7}, {"member": "peracetic acid, as an oxidant", "note": "Oxidation in one step. Its record lists a doubt.", "ωB97M-V": 131.8, "PBE0-D3(BJ)": 101.7, "r²SCAN-D4": 69.3, "LC-ωPBE-D3(BJ)": 151.5, "ωB97M-V in C-PCM": 142.0}, {"member": "H₂O₂ with HF, as an oxidant", "note": "Oxidation in one step. Its zero leaves out the coming together of HF and H₂O₂ from a dilute bath, whose free energy is +10 kJ/mol by ωB97M-V at 1 mol/L, from three waters round each. Its record lists a doubt.", "ωB97M-V": 148.4, "PBE0-D3(BJ)": 116.9, "r²SCAN-D4": 80.9, "LC-ωPBE-D3(BJ)": 167.3, "ωB97M-V in C-PCM": 156.2}, {"member": "H₂O₂ with F⁻, as an oxidant", "note": "Oxidation in one step. Its zero leaves out the coming together of F⁻ and H₂O₂ from a dilute bath, whose free energy is −6 kJ/mol by ωB97M-V at 1 mol/L, from three waters round each. Its record lists a doubt.", "ωB97M-V": 179.1, "PBE0-D3(BJ)": 145.8, "r²SCAN-D4": 104.3, "LC-ωPBE-D3(BJ)": 207.1, "ωB97M-V in C-PCM": 179.4}, {"member": "H₂O₂ with NH₃, as an oxidant", "note": "Oxidation in one step. Its zero leaves out the coming together of NH₃ and H₂O₂ from a dilute bath, whose free energy is +3 kJ/mol by ωB97M-V at 1 mol/L, from three waters round each. Its record lists a doubt.", "ωB97M-V": 153.9, "PBE0-D3(BJ)": 128.2, "r²SCAN-D4": 99.0, "LC-ωPBE-D3(BJ)": 173.5, "ωB97M-V in C-PCM": 166.3}, {"member": "H₂O₂ with HCl, as an oxidant", "note": "Oxidation in one step. Its zero leaves out the coming together of Cl⁻, H₃O⁺ and H₂O₂ from a dilute bath, whose free energy is +42 kJ/mol by ωB97M-V at 1 mol/L, from three waters round each. Its record lists a doubt.", "ωB97M-V": 129.6, "PBE0-D3(BJ)": 107.3, "r²SCAN-D4": 75.9, "LC-ωPBE-D3(BJ)": 149.6, "ωB97M-V in C-PCM": 131.8}, {"member": "peracetic acid with HF, as an oxidant", "note": "Oxidation in one step. Its zero leaves out the coming together of C₂H₄O₃ and HF from a dilute bath, whose free energy is +7 kJ/mol by ωB97M-V at 1 mol/L, from three waters round each. Its record lists a doubt.", "ωB97M-V": 127.3, "PBE0-D3(BJ)": 97.7, "r²SCAN-D4": 66.2, "LC-ωPBE-D3(BJ)": 144.2, "ωB97M-V in C-PCM": 134.4}, {"member": "H₂SO₅, as an oxidant", "note": "Oxidation in one step. Its zero leaves out the coming together of HSO₅⁻ and H₃O⁺ from a dilute bath, whose free energy is +20 kJ/mol by ωB97M-V at 1 mol/L, from three waters round each. Its record lists a doubt.", "ωB97M-V": 129.6, "PBE0-D3(BJ)": 100.1, "r²SCAN-D4": 71.0, "LC-ωPBE-D3(BJ)": 146.1, "ωB97M-V in C-PCM": 144.3}, {"member": "ClO⁻, as an oxidant", "note": "Oxidation in one step. Its record lists a doubt.", "ωB97M-V": 129.5, "PBE0-D3(BJ)": 102.0, "r²SCAN-D4": 75.2, "LC-ωPBE-D3(BJ)": 153.6, "ωB97M-V in C-PCM": 131.7}]}, {"quantity": "the path's highest free energy above the separate reactants at 25 °C, in kJ/mol", "methods_and_checks": ["Each cluster is a free molecule, whose name gives the bond that breaks after a dash, or as atoms 1 and 2 of its SMILES, and one step's rate isn't a film's etch rate. The functionals' values are def2-TZVPD single points by PySCF 2.15.1, in SMD water unless another continuum is named, on B3LYP-D4's structures, which a learned potential proposed, and with B3LYP-D4's vibrations. Any CCSD(T) is Psi4 1.11's DLPNO, with MP2's correction to the basis limit and ωB97M-V's solvation. The separate reactants are the cluster alone, and the etchant with its waters, each at 1 mol/L but for water, which is pure. Every method's barrier is along the path whose top is the lowest found by ωB97M-V, though it may start from a minimum beside that path, and every method's highest free energy is on that same path, which needn't be the lowest by the other methods. These calculations missed their check against measurements. ωB97M-V's barriers are 13 kJ/mol (17%) off on average for molecules in water, and order 49 of 53 clearly different pairs rightly, but its differences are about as far off as the measured ones are large. Against films' etch rates it's 27 kJ/mol (30%) off for Si, Ge and their compounds, and 44 (54%) too low for metals' oxides. It orders only 24 of 35 clear pairs of films rightly, and wrongly makes nitride faster than silica in dilute HF, and Ge slower than Si in H₂O₂.", {"for": ["OH⁻", "H₃O⁺ (hydrolysis)", "water, helped by H₃PO₄", "water, helped by NH₃", "OH⁻ with N(CH₃)₄⁺"], "about": "Water's own path also runs in such a bath, so a barrier above water's doesn't mean that this etchant slows the step."}, {"for": ["HF with H₃O⁺", "F⁻ with NH₄⁺", "HF₂⁻ with NH₄⁺", "OH⁻ with N(CH₃)₄⁺", "H₂O₂ with HF, as an oxidant", "H₂O₂ with F⁻, as an oxidant", "H₂O₂ with NH₃, as an oxidant", "H₂O₂ with HCl, as an oxidant", "peracetic acid with HF, as an oxidant", "H₂SO₅, as an oxidant"], "about": "The etchant's parts start together, and the cost of bringing them together from a dilute bath is left out."}, {"for": ["H₂O₂, as an oxidant", "HO₂⁻, as an oxidant", "peracetic acid, as an oxidant", "H₂O₂ with HF, as an oxidant", "H₂O₂ with F⁻, as an oxidant", "H₂O₂ with NH₃, as an oxidant", "H₂O₂ with HCl, as an oxidant", "peracetic acid with HF, as an oxidant", "H₂SO₅, as an oxidant"], "about": "In our oxidations by peroxides, ωB97M-V is on average 14 kJ/mol (about 12% of the barrier) above CCSD(T) at 100 highest saddles whose O–O is over 1.7 Å, by up to 49, but on average level with it at 292 shorter ones. So a barrier with a long O–O is probably too high, and its choice between two mechanisms with unlike O–O lengths is unreliable."}, {"for": ["H₂O₂, as an oxidant", "HO₂⁻, as an oxidant", "peracetic acid, as an oxidant", "H₂O₂ with HF, as an oxidant", "H₂O₂ with F⁻, as an oxidant", "H₂O₂ with NH₃, as an oxidant", "H₂O₂ with HCl, as an oxidant", "peracetic acid with HF, as an oxidant", "H₂SO₅, as an oxidant", "ClO⁻, as an oxidant"], "about": "The products' complex is the lowest oxidised form that was found, which may lie further steps beyond the last saddle."}, {"for": ["ClO⁻, as an oxidant"], "about": "The search sought only the transfer of the oxidant's O, and not of its Cl, which may be much faster."}], "members": [{"member": "water", "ωB97M-V": 188.1, "PBE0-D3(BJ)": 177.1, "r²SCAN-D4": 167.7, "LC-ωPBE-D3(BJ)": 189.1, "CCSD(T)": 210.4, "ωB97M-V in C-PCM": 200.5}, {"member": "OH⁻", "ωB97M-V": 125.5, "PBE0-D3(BJ)": 119.6, "r²SCAN-D4": 113.2, "LC-ωPBE-D3(BJ)": 129.9, "CCSD(T)": 139.5, "ωB97M-V in C-PCM": 128.1}, {"member": "H₃O⁺ (hydrolysis)", "ωB97M-V": 148.3, "PBE0-D3(BJ)": 145.6, "r²SCAN-D4": 137.9, "LC-ωPBE-D3(BJ)": 154.3, "ωB97M-V in C-PCM": 148.9}, {"member": "HF", "ωB97M-V": 147.0, "PBE0-D3(BJ)": 143.6, "r²SCAN-D4": 130.9, "LC-ωPBE-D3(BJ)": 150.5, "CCSD(T)": 167.7, "ωB97M-V in C-PCM": 155.6}, {"member": "HF₂⁻", "ωB97M-V": 144.1, "PBE0-D3(BJ)": 143.1, "r²SCAN-D4": 129.1, "LC-ωPBE-D3(BJ)": 152.3, "CCSD(T)": 166.1, "ωB97M-V in C-PCM": 143.9}, {"member": "HF with H₃O⁺", "ωB97M-V": 137.8, "PBE0-D3(BJ)": 134.9, "r²SCAN-D4": 125.5, "LC-ωPBE-D3(BJ)": 142.2, "ωB97M-V in C-PCM": 143.9}, {"member": "F⁻ with NH₄⁺", "ωB97M-V": 158.9, "PBE0-D3(BJ)": 152.2, "r²SCAN-D4": 142.8, "LC-ωPBE-D3(BJ)": 167.9, "ωB97M-V in C-PCM": 156.1}, {"member": "HF₂⁻ with NH₄⁺", "ωB97M-V": 132.9, "PBE0-D3(BJ)": 132.1, "r²SCAN-D4": 119.6, "LC-ωPBE-D3(BJ)": 138.7, "ωB97M-V in C-PCM": 139.8}, {"member": "water, helped by H₃PO₄", "ωB97M-V": 149.7, "PBE0-D3(BJ)": 146.4, "r²SCAN-D4": 139.3, "LC-ωPBE-D3(BJ)": 151.8, "ωB97M-V in C-PCM": 152.5}, {"member": "water, helped by NH₃", "ωB97M-V": 146.5, "PBE0-D3(BJ)": 135.3, "r²SCAN-D4": 127.0, "LC-ωPBE-D3(BJ)": 144.9, "ωB97M-V in C-PCM": 150.6}, {"member": "OH⁻ with N(CH₃)₄⁺", "ωB97M-V": 124.4, "PBE0-D3(BJ)": 130.6, "LC-ωPBE-D3(BJ)": 130.9, "ωB97M-V in C-PCM": 128.0}, {"member": "NH₂O⁻", "ωB97M-V": 130.5, "PBE0-D3(BJ)": 130.3, "r²SCAN-D4": 119.2, "LC-ωPBE-D3(BJ)": 137.6, "ωB97M-V in C-PCM": 129.2}, {"member": "H₂O₂, as an oxidant", "ωB97M-V": 163.7, "PBE0-D3(BJ)": 126.6, "r²SCAN-D4": 87.8, "LC-ωPBE-D3(BJ)": 185.9, "ωB97M-V in C-PCM": 169.5}, {"member": "HO₂⁻, as an oxidant", "ωB97M-V": 144.7, "PBE0-D3(BJ)": 121.4, "r²SCAN-D4": 90.5, "LC-ωPBE-D3(BJ)": 169.1, "ωB97M-V in C-PCM": 154.7}, {"member": "peracetic acid, as an oxidant", "ωB97M-V": 131.8, "PBE0-D3(BJ)": 101.7, "r²SCAN-D4": 69.3, "LC-ωPBE-D3(BJ)": 151.5, "ωB97M-V in C-PCM": 142.0}, {"member": "H₂O₂ with HF, as an oxidant", "ωB97M-V": 148.4, "PBE0-D3(BJ)": 116.9, "r²SCAN-D4": 80.9, "LC-ωPBE-D3(BJ)": 167.3, "ωB97M-V in C-PCM": 156.2}, {"member": "H₂O₂ with F⁻, as an oxidant", "ωB97M-V": 179.1, "PBE0-D3(BJ)": 145.8, "r²SCAN-D4": 104.3, "LC-ωPBE-D3(BJ)": 207.1, "ωB97M-V in C-PCM": 179.4}, {"member": "H₂O₂ with NH₃, as an oxidant", "ωB97M-V": 153.9, "PBE0-D3(BJ)": 128.2, "r²SCAN-D4": 99.0, "LC-ωPBE-D3(BJ)": 173.5, "ωB97M-V in C-PCM": 166.3}, {"member": "H₂O₂ with HCl, as an oxidant", "ωB97M-V": 129.6, "PBE0-D3(BJ)": 107.3, "r²SCAN-D4": 75.9, "LC-ωPBE-D3(BJ)": 149.6, "ωB97M-V in C-PCM": 131.8}, {"member": "peracetic acid with HF, as an oxidant", "ωB97M-V": 127.3, "PBE0-D3(BJ)": 97.7, "r²SCAN-D4": 66.2, "LC-ωPBE-D3(BJ)": 144.2, "ωB97M-V in C-PCM": 134.4}, {"member": "H₂SO₅, as an oxidant", "ωB97M-V": 129.6, "PBE0-D3(BJ)": 100.1, "r²SCAN-D4": 71.0, "LC-ωPBE-D3(BJ)": 146.1, "ωB97M-V in C-PCM": 144.3}, {"member": "ClO⁻, as an oxidant", "ωB97M-V": 129.5, "PBE0-D3(BJ)": 102.0, "r²SCAN-D4": 75.2, "LC-ωPBE-D3(BJ)": 153.6, "ωB97M-V in C-PCM": 131.7}]}, {"quantity": "the free energy of the whole reaction with the neutral reagent, between separate molecules with no explicit water at 25 °C, in kJ/mol", "methods_and_checks": ["Each cluster is a free molecule, whose name gives the bond that breaks after a dash, or as atoms 1 and 2 of its SMILES, and one step's rate isn't a film's etch rate. The functionals' values are def2-TZVPD single points by PySCF 2.15.1, in SMD water unless another continuum is named, on B3LYP-D4's structures, which a learned potential proposed, and with B3LYP-D4's vibrations. Any CCSD(T) is Psi4 1.11's DLPNO, with MP2's correction to the basis limit and ωB97M-V's solvation. The separate reactants are the cluster alone, and the etchant with its waters, each at 1 mol/L but for water, which is pure.", "Against eight measured equilibria, ωB97M-V's net reactions are 28 kJ/mol (109%) too favourable for the four in which HF replaces a borate's OH, and 6 (47%) off on average for the rest.", {"for": ["HF"], "about": "Against the NBS tables (Wagman et al., J. Phys. Chem. Ref. Data 11, Suppl. 2, 1982), ωB97M-V in SMD hydrates a lone HF 14 kJ/mol (43%) too weakly, and a water 4 kJ/mol (16%) too strongly, which by itself makes the side with HF too high."}], "members": [{"member": "water", "ωB97M-V": 11.5, "PBE0-D3(BJ)": 16.5, "r²SCAN-D4": 6.6, "LC-ωPBE-D3(BJ)": 15.7, "CCSD(T)": 15.6, "ωB97M-V in C-PCM": 8.3}, {"member": "HF", "ωB97M-V": -20.9, "PBE0-D3(BJ)": -12.3, "r²SCAN-D4": -25.2, "LC-ωPBE-D3(BJ)": -15.5, "CCSD(T)": -12.2, "ωB97M-V in C-PCM": -22.3}, {"member": "H₂O₂, as an oxidant", "ωB97M-V": -346.0, "PBE0-D3(BJ)": -341.7, "r²SCAN-D4": -342.6, "LC-ωPBE-D3(BJ)": -346.3, "CCSD(T)": -354.8, "ωB97M-V in C-PCM": -339.3}, {"member": "peracetic acid, as an oxidant", "ωB97M-V": -349.4, "PBE0-D3(BJ)": -342.7, "r²SCAN-D4": -336.5, "LC-ωPBE-D3(BJ)": -350.7, "CCSD(T)": -355.4, "ωB97M-V in C-PCM": -340.7}, {"member": "H₂SO₅, as an oxidant", "ωB97M-V": -368.2, "PBE0-D3(BJ)": -363.8, "r²SCAN-D4": -357.2, "LC-ωPBE-D3(BJ)": -372.0, "CCSD(T)": -374.6, "ωB97M-V in C-PCM": -360.6}], "agreement": {"margin": 4.0, "all methods": {"on_each_member's_sign": {"agree": 5, "disagree": 0}, "on_each_pair's_order": {"agree": 9, "disagree": 1}}, "PBE0-D3(BJ) against ωB97M-V": {"on_each_member's_sign": {"agree": 5, "disagree": 0}, "on_each_pair's_order": {"agree": 9, "disagree": 0, "too_close_to_tell": 1}, "mean_difference": 5.8, "mean_absolute_difference_as_percent_of_the_mean_size": 2.6, "mean_absolute_difference_in_changes_between_members_as_percent_of_their_mean_size": 1.0}, "r²SCAN-D4 against ωB97M-V": {"on_each_member's_sign": {"agree": 5, "disagree": 0}, "on_each_pair's_order": {"agree": 9, "disagree": 0, "too_close_to_tell": 1}, "mean_difference": 3.62, "mean_absolute_difference_as_percent_of_the_mean_size": 3.3, "mean_absolute_difference_in_changes_between_members_as_percent_of_their_mean_size": 4.7}, "LC-ωPBE-D3(BJ) against ωB97M-V": {"on_each_member's_sign": {"agree": 5, "disagree": 0}, "on_each_pair's_order": {"agree": 9, "disagree": 0, "too_close_to_tell": 1}, "mean_difference": 0.84, "mean_absolute_difference_as_percent_of_the_mean_size": 1.4, "mean_absolute_difference_in_changes_between_members_as_percent_of_their_mean_size": 2.2}, "CCSD(T) against ωB97M-V": {"on_each_member's_sign": {"agree": 5, "disagree": 0}, "on_each_pair's_order": {"agree": 9, "disagree": 0, "too_close_to_tell": 1}, "mean_difference": -1.68, "mean_absolute_difference_as_percent_of_the_mean_size": 3.1, "mean_absolute_difference_in_changes_between_members_as_percent_of_their_mean_size": 4.2}, "ωB97M-V in C-PCM against ωB97M-V": {"on_each_member's_sign": {"agree": 5, "disagree": 0}, "on_each_pair's_order": {"agree": 9, "disagree": 0, "too_close_to_tell": 1}, "mean_difference": 3.68, "mean_absolute_difference_as_percent_of_the_mean_size": 2.5, "mean_absolute_difference_in_changes_between_members_as_percent_of_their_mean_size": 3.0}}}]}